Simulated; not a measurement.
{"formula": "Sr2MgSi2O7", "space_group": "P-42_1m", "property": "vacancy", "of": {"defect": "Si vacancy", "charge": 0}, "method": {"name": "r²SCAN supercell, relaxed in a fixed cell", "program": "dft", "known_error": "In 25 pure metals the vacancy's energy was 0.3 eV from the measured one on average and up to 1.1 eV off, and five vacancies other than O's in compounds with a gap were 0.2 to 1.1 eV too low; no alloy or metallic compound was checked, and of magnetic compounds only two oxides, whose O vacancies were 0.3 and 0.9 eV too high."}, "notes": ["It is in a supercell of 96 atoms that repeats every 11.3 Å.", "In the compound the chemical potential of Si is at most its element's, and wherever it is lower, the vacancy costs less by as much.", "Only the neutral defect was calculated, though in a crystal with a gap a charged one may cost less.", "The remaining notes are on the crystal's structure and ground state.", "The gap in r²SCAN is typically 20 to 30% too narrow, by our tests."], "caution": "Some of these results are doubtful; see the notes after them.", "values": {"formation_energy_with_its_atom_put_in_its_element_eV": 12.65, "element_as": "Si (space group Fd-3m)", "change_of_net_moment_muB": 0.0}, "structure": {"cell": {"a": 8.013, "c": 5.163}, "sites": [["Sr", "4e", 0.1653, 0.6653, 0.492], ["Mg", "2a", 0, 0, 0], ["Si", "4e", 0.3613, 0.8613, 0.0561], ["O", "2c", 0, 0.5, 0.8369], ["O", "4e", 0.3601, 0.8601, 0.7454], ["O", "8f", 0.0794, 0.1899, 0.8019]], "relaxed_in": "r²SCAN", "starting_structure": "a measured one from the Crystallography Open Database"}, "ground_state": {"method": "r²SCAN", "program": "dft", "energy_above_hull_meV_per_atom": 0, "magnetic_order": "none"}, "notes_on_the_results": {"notes": ["Those differ slightly, which adds to the error of any difference between the runs, and can by itself fail a check.", "With no atom moved, it would take 18.33 eV in a run without spin, and perhaps far less with spin.", "Relaxing moves the nearest atoms: 4 O by between 0.53 Å inwards and 0.04 Å outwards. That counts only the distance from the site, and the whole move is up to 1.96 Å. The distances that shorten by 0.4 Å or more, to under 3.6 Å, are 1 O–Sr from 4.44 to 2.58 Å, 2 O–O from 2.75 to 1.47 Å, 2 Mg–O from 3.36 to 2.81 Å, 2 O–Si from 4.49 to 3.48 Å, 2 O–O from 3.56 to 3.07 Å, 1 O–O from 4.11 to 3.33 Å and 2 more, which may include new bonds.", "The crystal's gap in r²SCAN is 5.26 eV, and the vacancy leaves 4.0 electrons in it, about 0.8 eV above the valence band, and 2.0 electrons in it, about 1.6 eV above the valence band, and 2.0 empty states in it, about 4.9 eV above the valence band.", "A learned potential (PET-OMat) gave DFT its first guess. It also pushed the atoms around this vacancy to look for other minima, and the lowest that it reached in that way led DFT to a higher form. Nine further starting structures for DFT had a new bond or two between the vacancy's anions, or one anion moved into the empty site. One of the first kind gave the lowest form. Also relaxed: the same site from a pushed guess, 0.36 eV higher (its largest move is O's 1.89 Å, its shortest new contact is O–O at 1.43 Å and its highest filled level lies about 2.0 eV above the valence band); the same site from a starting structure with bonded anions, 1.21 eV higher (its largest move is O's 1.85 Å, its shortest new contact is O–O at 1.38 Å and its highest filled level lies about 1.8 eV above the valence band); the same site from the undistorted crystal, 1.43 eV higher (its largest move is O's 0.67 Å, its shortest new contact is O–O at 1.51 Å and its highest filled level lies about 1.2 eV above the valence band); the same site from a starting structure with bonded anions, 1.44 eV higher; the same site from a starting structure with bonded anions, 1.46 eV higher; the same site from a starting structure with bonded anions, 2.00 eV higher; the same site from a starting structure with bonded anions, 2.26 eV higher.", "The remaining notes are on the crystal's structure and ground state.", "Learned potentials relaxed some other structures of this formula and put them higher, and DFT didn't calculate them, so one may still be lower."]}, "run_times": {"this_property": ["The learned potential PET-OMat, relaxations of a supercell with a vacancy (95 atoms, 1 defect position): 2.4 min on 16 vCPUs (AMD EPYC).", "r²SCAN relaxation in a fixed cell, 15 runs (9 k-points): from 46 s (96 atoms, 5 steps) to 3.3 min (95 atoms, spin-polarised, 10 steps) on 16 vCPUs (AMD EPYC), summing to 25 min.", "r²SCAN single point, 23 runs (95 atoms): from 32 s (9 k-points) to 82 s (9 k-points, spin-polarised) on 16 vCPUs (AMD EPYC), summing to 22 min.", "r²SCAN single point, 2 runs (24 atoms): 15 s (36 k-points) and 19 s (64 k-points) on 4 vCPUs (AMD EPYC).", "r²SCAN single point (95 atoms, 9 k-points, spin-polarised): 3.2 min on 16 vCPUs (AMD EPYC).", "Together these used 14 vCPU-hours.", "Its runs, timed or not, include those on the perfect crystal, but not any shared ones behind its element's energy."]}}